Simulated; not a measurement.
{"formula": "Pu2Cl5", "space_group": "C2/c", "property": "relaxed structure and formation energy", "method": {"name": "r²SCAN+U (U = 1 eV on Pu)", "program": "dft", "known_error": "On 18 oxides and halides of Np and Pu in our tests, each left out of the fit of its elements' energies, it missed measured formation enthalpies by 0.04 eV per atom on average, but, partly against estimated enthalpies, it put some halides 0.05 to 0.27 too low."}, "notes": ["A learned potential took the relaxation's first steps, and DFT finished it. No distortion of lower symmetry was looked for, except any that an order of spins or orbitals brings, so the crystal may be unstable against one.", "The values with spin–orbit coupling rest on a further run, with no atom moved and the spins started along c. All the others leave it out.", "The hull is built from a list of measured and predicted phases of these elements, in the same method. Most of those were relaxed by a learned potential and then loosely by DFT, which in a few left the potential's cell as it was.", "The energies of the metals with a U, and of O₂, F₂ and Cl₂, each have a shift that is fitted to measured formation enthalpies.", "The density takes Pu's mass number as 244.", "A label such as Cl1 counts that element's sites, in the structure's order.", "The formation energy is relative to Pu's fitted energy and Cl₂'s fitted energy.", "Our list of phases has no other structure of this formula, so none was compared.", "In our tests, r²SCAN+U put plutonium's dihalides, Pu₂Cl₅ and Pu₂Br₅ 40 to 110 meV per atom below mixtures of the metal and the trihalide. That is doubtful, since a study of the phase diagram of Pu and PuCl₃ found no lower chloride (Los Alamos report LADC-5728).", "The moments on plutonium are the spins alone, without the orbital moment, which opposes the spin and is usually as large or larger. The real moments on plutonium, and their order, may be quite different, or they may vanish. With five 5f electrons plutonium's real moment is about 1 μB at most, and with six it is zero, so a larger spin here doesn't mean a larger real moment.", "Plutonium has no stable isotope, so this crystal is radioactive.", "The formation energy isn't corrected for spin–orbit coupling.", "In our tests on NpO₂ and PuO₂, the gap in r²SCAN+U was 0.9 to 1.4 eV too narrow (against the measured gaps in McCleskey et al., J. Appl. Phys. 113, 013515, 2013).", "r²SCAN+U can choose the wrong magnetic order, or give one to a crystal that really has none."], "caution": "Some of these results are doubtful; see the notes after them.", "structure": {"cell": {"a": 15.328, "b": 6.516, "c": 7.372, "beta": 97.66}, "sites": [["Pu", "8f", 0.1145, 0.2274, 0.0819], ["Cl", "4e", 0, 0.929, 0.25], ["Cl", "8f", 0.0848, 0.3769, 0.4295], ["Cl", "8f", 0.2182, 0.0782, 0.8147]], "relaxed_in": "r²SCAN+U (U = 1 eV on Pu)", "before_relaxation": {"source": "a calculated one from the Open Quantum Materials Database", "space_group": "C2/c", "cell": {"a": 15.202, "b": 6.464, "c": 7.343, "beta": 97.85}, "sites": [["Pu", "8f", 0.1133, 0.2249, 0.0849], ["Cl", "4e", 0, 0.9276, 0.25], ["Cl", "8f", 0.0853, 0.3806, 0.4281], ["Cl", "8f", 0.2184, 0.0785, 0.8197]]}}, "values": {"formation_energy_eV_per_atom": -2.451, "energy_above_hull_meV_per_atom": 0, "band_gap_eV": 0.14, "gap_is_direct": true, "least_direct_gap_eV": 0.14, "density_g_per_cm3": 6.06, "volume_Å3_per_atom": 26.06, "magnetic_order": "ferromagnetic", "kind_of_order_is_decided_in_this_method": true, "net_moment_μB_per_formula_unit": 11.0, "band_gap_with_spin_orbit_eV": 0.14, "dimensions_of_bonding": 3, "is_polar": false, "nearest_neighbours_Å": {"Pu–Cl": 2.82}, "neighbours": {"Pu": "8 Cl at 2.82 to 3.20 Å", "Cl1": "4 Pu (2 at 2.99 and 2 at 3.00 Å)", "Cl2": "3 Pu (1 at 2.82, 1 at 2.83 and 1 at 3.20 Å, the nearest two 130° apart)", "Cl3": "3 Pu (1 at 2.86, 1 at 2.87 and 1 at 2.95 Å)"}, "lowest_mixture_of_other_formulas": [{"formula": "Pu3Cl7", "space_group": "P6_3mc", "share_of_atoms": 0.714, "formation_energy_eV_per_atom": -2.384, "structure_is_from": "Alexandria"}, {"formula": "PuCl3", "space_group": "P6_3/m", "share_of_atoms": 0.286, "formation_energy_eV_per_atom": -2.461, "structure_is_from": "the Materials Project"}], "energy_above_that_mixture_meV_per_atom": -45}, "notes_on_the_results": {"notes": ["Through its 8 Cl, Pu shares a face with 1 Pu, edges with 5 Pu, and corners with 5 Pu.", "The relaxed crystal is itself among the listed phases, one from OQMD.", "Occupations of the f shells' natural orbitals, out of 1 for each spin, with U = 1 eV on Pu: Pu, majority 1.00 × 2, 0.99 × 3, 0.51, 0.03 and minority 0.02 × 2, 0.01 × 5. These 5f orbitals are found without spin–orbit coupling, which would mix them, so the real states are combinations of them.", "The electrons with a U may settle in several states, and this is the lowest that a search found in this cell.", "The band gap is direct, at the zone-boundary point k = (1, 0, 0). Both edges of the gap belong to the majority spin. The valence bands are as high at a point near k = (1, 0.33, 0), to within 0.01 eV. The conduction bands are as low at Γ, to within 0.01 eV. Here k is in the reciprocal axes of the conventional cell.", "Spin–orbit coupling changes the gap by at most a third, and on average narrows the direct gaps by under a third of the least one, so the bands are taken not to be inverted by it."]}, "run_times": {"relaxation_and_ground_state": ["The learned potential PET-OMat, first guess at the structure, which DFT may not use (14 atoms): 10 s on 4 vCPUs (AMD EPYC).", "r²SCAN+U single point, 8 runs (14 atoms, spin-polarised): from 58 s (18 k-points, light settings) to 4.1 min (30 k-points) on 4 vCPUs (Intel Xeon), summing to 20 min.", "r²SCAN+U single point, 12 runs (spin-polarised): from 38 s to 5.8 min (both of those: 28 atoms, 18 k-points, light settings) on 16 vCPUs, summing to 25 min.", "r²SCAN+U search for the lowest filling of the orbitals, 2 runs (14 atoms, 9 k-points, spin-polarised, light settings): 58 to 90 s each on 4 vCPUs (Intel Xeon).", "r²SCAN+U relaxation (14 atoms, 50 k-points, spin-polarised, 5 steps): 4.2 min on 16 vCPUs (Intel Xeon).", "r²SCAN+U single point with band energies, 3 runs (14 atoms, spin-polarised): from 49 s (36 k-points, bands at 18 k-points) to 2.6 min (120 k-points, bands at 132 k-points) on 16 vCPUs (Intel Xeon), summing to 5.8 min.", "r²SCAN+U+SOC single point with band energies, 2 runs (14 atoms, 36 k-points): 8.7 min (bands at 18 k-points) and 21 min (with a search for the band edges over many further k-points) on 16 vCPUs (Intel Xeon).", "Together these used 19 vCPU-hours."]}}